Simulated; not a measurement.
{"formula": "HfSnSb", "space_group": "P4/nmm", "property": "Mössbauer parameters", "of": {"nucleus": "121Sb"}, "method": {"name": "r²SCAN", "program": "dft", "known_error": "In our tests its isomer shifts missed 16 measured ones by 0.5 mm/s on average, and its quadrupole couplings missed 83 measured ones of various elements, three of them Sb's, by 10% in the median."}, "notes": ["The parameters are for atoms at rest. Velocities are for the γ ray of 37.13 keV. The coupling is eQVzz, for the ground level's tabulated quadrupole moment Q of −543 mb (Stone, IAEA, INDC(NDS)-0833, 2021).", "The isomer shift is against InSb, from the density at the nucleus by a straight line that is fitted to the measured shifts of 16 sites. In our tests that line put InSb itself at +0.47 mm/s, and not at zero. How well it ranks similar crystals hasn't been tested.", "Spin–orbit coupling is left out, which can move the gradients at and beside Hf, Sn and Sb. In our tests it moved some heavy elements' by next to nothing, and Bi's in Bi₂Se₃ by over half.", "The remaining notes are on the crystal's structure and ground state.", "r²SCAN puts grey tin, the reference for Sn, about 0.1 eV per atom too far below white tin, the metal (against the real difference in Mehl et al., arXiv:2010.07168). So a metal's formation energy can be about 0.1 eV too high for each Sn atom, as our fit to measured intermetallics also finds, with a wide scatter. That changes its energy above the hull only where elemental Sn is a competing phase."], "caution": "Some of these results are doubtful; see the notes after them.", "values": {"sites": {"Sb": {"isomer_shift_mm_per_s": 0.48, "quadrupole_coupling_mm_per_s": -1.54, "Vzz_1e21_V_per_m2": 3.5, "asymmetry": 0, "Vzz_axis": "along c (towards a neighbouring Hf)"}}}, "structure": {"origin_choice": 2, "cell": {"a": 4.016, "c": 8.764}, "sites": [["Hf", "2c", 0.25, 0.25, 0.2675], ["Sn", "2a", 0.75, 0.25, 0], ["Sb", "2c", 0.25, 0.25, 0.6156]], "relaxed_in": "r²SCAN", "starting_structure": "a calculated one from the Alexandria database"}, "ground_state": {"method": "r²SCAN", "program": "dft", "energy_above_hull_meV_per_atom": 33, "magnetic_order": "none"}, "notes_on_the_results": {"notes": ["At Sb, a coarser mesh of k-points changes the quadrupole coupling by 0.21 mm/s.", "By Löwdin's projections, Sb's valence shell holds 1.59 s and 3.52 p electrons, of which the p orbital along the axis of Vzz holds 1.15 electrons, and the two across it 1.18 each on average. These counts move charge from anions to cations, so they compare only between sites with like neighbours, and to about 0.03 electron. In our tests an imbalance of under 0.2 electron followed the gradient poorly. In a few test crystals an s electron was worth about −19 mm/s of shift, and a p electron +1."]}, "run_times": {"this_property": ["r²SCAN single point with electric field gradients (6 atoms, 2,800 k-points): 13 s on 16 vCPUs (AMD EPYC).", "r²SCAN single point with electric field gradients (6 atoms, 1,210 k-points): 19 s on 4 vCPUs (AMD EPYC).", "r²SCAN single point (6 atoms, 576 k-points): 23 s on 4 vCPUs (Intel Xeon).", "Together these used 6.3 vCPU-minutes."]}}